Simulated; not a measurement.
{"formula": "K2TlUBr6", "space_group": "C2/m", "property": "electric field gradients and quadrupole couplings", "method": {"name": "r²SCAN+U (U = 1 eV on uranium)", "program": "dft", "known_error": "In our tests on 74 crystals, none a known magnet or with a U, 83 quadrupole couplings lay typically 10% from the measured ones, but small ones can be far off, and in four salts with nearly degenerate d orbitals Fe's Mössbauer splittings were mostly 1.6 to 3 times too large."}, "notes": ["The gradients are for atoms at rest. Vzz is the tensor's principal value of largest size. A coupling is the size of eQVzz/h, for the isotope's tabulated quadrupole moment Q (Stone, IAEA, INDC(NDS)-0833, 2021). A site's number counts its element's sites in the structure's order.", "Spin–orbit coupling is left out, which can move the gradients at and beside Tl and U. In our tests it moved some heavy elements' by next to nothing, and Bi's in Bi₂Se₃ by over half.", "We haven't compared a gradient at Tl with measurement, so the known error doesn't cover it.", "The gradients are those of the magnetic state, whose order, uneven filling of the orbitals or slight distortion can give a site a gradient or an asymmetry that the structure's symmetry forbids. Where it makes a site's atoms differ, the largest is given. An NQR line leaves out the hyperfine field of that order, which would split it.", "The remaining notes are on the crystal's structure and ground state.", "The ground state's moments on uranium are the spins alone, without the orbital moments that spin–orbit coupling brings. The real moments on uranium, and their order, may be quite different, or they may vanish.", "In our tests on UO₂, CeO₂ and CeF₃, the gap in r²SCAN+U was about 1 to 3 eV too narrow (against the measured gaps in Chen and Kaltsoyannis, J. Phys. Chem. C 126, 11426, 2022; Lukens et al., Chemical Science, 2023; and Itoh et al., Journal of Luminescence, 2009).", "With spin–orbit coupling a gap in r²SCAN+U is usually too narrow, so it needn't be nearer the real one than the gap without.", "r²SCAN+U can choose the wrong magnetic order, or give one to a crystal that really has none."], "caution": "The crystal's structure or ground state is in some doubt; see the notes after the results.", "values": {"sites": {"K": {"Vzz_1e21_V_per_m2": -0.82, "asymmetry": 0.65, "isotope": "39K", "quadrupole_coupling_size_MHz": 1.19, "highest_NQR_line_MHz": 0.638}, "Tl": {"Vzz_1e21_V_per_m2": -3.28, "asymmetry": 0.65}, "U": {"Vzz_1e21_V_per_m2": null}, "Br1": {"Vzz_1e21_V_per_m2": 7.73, "asymmetry": 0.39, "Vzz_axis": "towards a neighbouring U", "isotope": "79Br", "quadrupole_coupling_size_MHz": 57.7, "highest_NQR_line_MHz": 29.6}, "Br2": {"Vzz_1e21_V_per_m2": 7.18, "asymmetry": 0.38, "Vzz_axis": "towards a neighbouring U", "isotope": "79Br", "quadrupole_coupling_size_MHz": 53.6, "highest_NQR_line_MHz": 27.4}}}, "structure": {"cell": {"a": 14.029, "b": 8.33, "c": 8.294, "beta": 124.01}, "sites": [["K", "4i", 0.2486, 0, 0.7117], ["Tl", "2a", 0, 0, 0], ["U", "2d", 0, 0.5, 0.5], ["Br", "4i", 0.2733, 0, 0.1311], ["Br", "8j", 0.0794, 0.2567, 0.3475]], "relaxed_in": "r²SCAN+U (U = 1 eV on uranium)", "starting_structure": "a calculated one from the Alexandria database"}, "ground_state": {"method": "r²SCAN+U", "program": "dft", "energy_above_hull_meV_per_atom": 56, "magnetic_order": "ferromagnetic", "kind_of_order_is_decided_in_this_method": false}, "notes_on_the_results": {"notes": ["In 10²¹ V/m², Vzz comes out as −5.36 (asymmetry 0.67) at U. That isn't given as a value, since the f shell may be partly filled, and this calculation can't be relied on for which of its orbitals are filled.", "By Löwdin's projections, Br1's p orbital along the axis of Vzz holds 1.76 electrons, and the two across it 1.88 each on average; Br2's p orbital along the axis of Vzz holds 1.75 electrons, and the two across it 1.88 each on average. These counts move charge from anions to cations, so they compare only between sites with like neighbours, and to about 0.03 electron. In our tests an imbalance of under 0.2 electron followed the gradient poorly.", "The remaining notes are on the crystal's structure and ground state.", "The magnetic order is undecided, since the lowest states are too close to rank with confidence. The spins lie 8.2 Å or more apart and hardly couple, so they would be paramagnetic at all but the lowest temperatures.", "The gap depends on the order: in r²SCAN+U and on the same k-points, another state, with opposed spins and no net moment, has a gap that is 0.06 eV wider.", "The electrons with a U may settle in several states, and this is the lowest that a search found in this cell."]}, "run_times": {"this_property": ["r²SCAN+U single point with electric field gradients (10 atoms, 120 k-points, spin-polarised): 33 s on 16 vCPUs (Intel Xeon).", "r²SCAN+U single point (10 atoms, 120 k-points, spin-polarised): 46 s on 16 vCPUs (Intel Xeon).", "Together these used 21 vCPU-minutes."]}}